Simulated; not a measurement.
{"formula": "MnAl2Cl8", "space_group": "C2/c", "property": "effective masses", "method": {"name": "r²SCAN+U+rVV10 without spin–orbit coupling or phonons, as the bare bands' conductivity masses, averaged over each edge's carriers at 300 K", "program": "The DFT code and BoltzTraP2 26.3.1"}, "notes": ["A carrier's mass is the harmonic mean over directions.", "The distance to the next band is the least at one k-point, among the states within 0.1 eV of the edge.", "The moments are held in their order, which a real crystal may have lost at 300 K. Another order, even of nearly the same energy, can halve or double a heavy mass.", "Values are capped at 50 mₑ. A heavier mass is only rough, and the interpolation's noise can make it far too light.", "These masses can depend strongly on the U, and with the same U two codes differed by a quarter in one of our tests. Real carriers in such a crystal may hop as small polarons, which are left out.", "The remaining notes are on the crystal's structure and ground state.", "In our tests on five chlorides and bromides, the gap in r²SCAN with a U was up to 1.5 eV too narrow.", "r²SCAN+U+rVV10 can choose the wrong magnetic order, or give one to a crystal that really has none."], "caution": "Some of these results are doubtful; see the notes after them.", "values": {"electron_mass_mₑ": "over 50", "electron_masses_by_direction_mₑ": {"along b": "over 50", "at 7° from the normal to the ab plane": "over 50", "at 7° from a": "over 50"}, "electron_density_of_states_mass_mₑ": 21, "effective_density_of_conduction_states_at_300_K_per_cm3": 2.4e+21, "conduction_bottom_at": "Γ", "distance_to_the_next_conduction_band_of_its_spin_eV": 0.02, "hole_mass_mₑ": 16, "hole_masses_by_direction_mₑ": {"at 8° from the normal to the ab plane": 8.7, "along b": 20, "at 8° from a": 36}, "hole_density_of_states_mass_mₑ": 7.8, "effective_density_of_valence_states_at_300_K_per_cm3": 5.5e+20, "valence_top_at": "Γ", "distance_to_the_next_valence_band_of_its_spin_eV": 0.03}, "structure": {"cell": {"a": 16.981, "b": 7.583, "c": 11.672, "beta": 131.75}, "sites": [["Mn", "4e", 0, -0.0165, 0.25], ["Al", "8f", 0.0905, 0.2579, 0.5351], ["Cl", "8f", 0.0696, 0.2288, 0.1837], ["Cl", "8f", 0.0917, 0.2548, 0.7225], ["Cl", "8f", 0.1619, 0.0208, 0.5328], ["Cl", "8f", 0.1633, 0.4894, 0.5482]], "relaxed_in": "r²SCAN+U+rVV10 (U = 1.7 eV on Mn)", "starting_structure": "a calculated one from the Alexandria database"}, "ground_state": {"method": "r²SCAN+U+rVV10", "program": "dft", "energy_above_hull_meV_per_atom": 19, "magnetic_order": "antiferromagnetic", "kind_of_order_is_decided_in_this_method": false}, "notes_on_the_results": {"notes": ["Electrons, whose edge lies at Γ: 92 mₑ along b, 160 at 7° from the normal to the ab plane and 380 at 7° from a, with a harmonic mean of 150. Their density-of-states mass, with all bands and valleys, is 20.8 mₑ. At the edge's own wavevector, the next band of its spin lies 0.03 eV higher. Among the states within 0.1 eV of the edge, that vertical distance falls to about 0.02 eV.", "The remaining notes are on the crystal's structure and ground state.", "The crystal's relaxation moved far from the starting structure.", "The magnetic order is undecided, since the lowest states are too close to rank with confidence.", "The gap depends on the order: in r²SCAN+U+rVV10 and on the same k-points, another state, with a net moment of 5.0 μB per formula unit, has a gap that is 0.09 eV narrower."], "on_the_method": {"known_error": "We have no test on magnets or on bands as narrow as its electrons' and holes', whose masses depend strongly on the functional and the U, and whose real carriers often hop as small polarons."}}, "run_times": {"this_property": ["r²SCAN+U+rVV10 single point with band energies, 4 runs (22 atoms, 75 k-points, spin-polarised): from 94 s (bands at 32 k-points) to 7.9 min (bands at 320 k-points) on 16 vCPUs (Intel Xeon), summing to 18 min.", "BoltzTraP2, band interpolation and Boltzmann transport (22 atoms, 14 bands, 100 irreducible k-points): 5 s on 4 vCPUs (AMD EPYC).", "Together these used 4.8 vCPU-hours."]}}